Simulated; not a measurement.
{"material": "amorphous Si₆₂Zr₂₂Al₁₆ oxynitride with 25% N", "family": "silicate glasses and oxynitrides", "design": {"base": "Si", "second": "Al", "second_percent": 16, "third": "Zr", "third_percent": 22, "fourth": null, "fourth_percent": 0, "nitrogen": 25}, "nominal_atomic_percent": {"Al": 5.91, "N": 15.76, "O": 47.29, "Si": 22.91, "Zr": 8.13}, "method": "One cell of this glass, which learned potentials quenched from the melt and DFT then relaxed. One cell's values scatter about the glass's. Springs kept the hot anions from pairing. So fast a quench leaves more disorder than a real glass has, and the composition may really crystallise or unmix. VASP then calculated the cells in r²SCAN+rVV10 at one k-point, without spin. A cell counts as relaxed if no force is over 0.15 eV/Å. A learned potential proposes how the ions follow a strain or a field, and directions in which it slides are pinned. That can leave one cell's modulus a fifth too high. The moduli are Voigt's averages, an upper bound. Neighbours are counted within 1.32 times the cation's usual distance to its three nearest anions, and their means are over the cations. The mean bond length averages each kind of bond's median. The formation energy is from the elements' crystals and molecules, whose runs had their own cutoff and k-meshes, with no correction. The electrons' responses are plain r²SCAN's. The spectrum is of independent electrons on a finer mesh, with the empty bands raised by HSE06's shift. Tauc's line is fitted where α is 30,000 to 200,000 per cm, and no gap is given where it ends well below the cells' lowest transitions. The index is at 633 nm, from ε∞ in a finite field, with that spectrum's dispersion.", "check_against_measurements": {"summary": "Against measurements on dense films and bulk glasses of oxides and oxynitrides, this method's mean error, and its root-mean-square error in a change, were: density 1% low and 5% (45 cases); Young's modulus 18% low and 21% (29 cases); index 1% high and 3% (34 cases); dielectric constant κ 3% low and 37% (76 cases); Tauc gap 13% low and 23% (31 cases, and 1 with no value). Over amorphous materials of all sorts, they were 1% high and 2% for 50 bond lengths, and 1% high and 13% for 53 coordination numbers. No formation energy or thermal conductivity was compared.", "properties": {"density": {"bar": "met", "least_change_taken_as_resolved": "12%"}, "Young's modulus": {"bar": "missed, with an error in a change of 21% (23% among films), against a bar of 11% and 64% for predicting no change", "least_change_taken_as_resolved": "26%"}, "refractive index": {"bar": "missed, with an error in a change of 4.1% among films, against a bar of 3.5% and 19% for predicting no change", "least_change_taken_as_resolved": "7%"}, "dielectric constant κ": {"bar": "missed, with an error in a change of 37% (45% among films), against a bar of 15% and 90% for predicting no change", "least_change_taken_as_resolved": "45%"}, "Tauc gap": {"bar": "missed, with an error in a change of 23%, against a bar of 9% and 39% for predicting no change", "least_change_taken_as_resolved": "26%"}, "mean bond length": {"bar": "missed, with an error in a change of 2.7% among films, against a bar of 2% and 22% for predicting no change", "least_change_taken_as_resolved": "4%"}, "mean coordination number": {"bar": "missed, with an error in a change of 13% (15% among films), against a bar of 10% and 69% for predicting no change", "least_change_taken_as_resolved": "17%"}}}, "atoms_in_the_cell": {"Al": 6, "N": 16, "O": 49, "Si": 23, "Zr": 9}, "density_g_per_cm3": 3.422, "youngs_modulus_gpa": 130.441, "mean_coordination": 4.5, "mean_bond_length_angstrom": 1.845, "formation_energy_ev_per_atom": -2.611, "static_dielectric_constant": 9.726, "refractive_index": 1.857, "tauc_gap_ev": 3.784, "bulk_modulus_gpa": 96.233, "shear_modulus_gpa": 51.19, "electronic_dielectric_constant": 3.341, "hse06_gap_between_levels_at_gamma_ev": 3.647, "failures": [], "structure_from_the_learned_potential": {"cubic_cell_side_angstrom": 10.915, "positions_angstrom": {"Al": [[7.251, 8.86, 0.576], [3.305, 1.351, 5.178], [3.454, 6.468, 6.335], [3.783, 9.562, 6.839], [4.961, 7.145, 0.509], [6.339, 0.98, 8.572]], "N": [[4.554, 1.003, 9.18], [2.345, 5.167, 2.929], [6.339, 7.823, 1.713], [0.818, 6.306, 1.005], [9.687, 9.177, 8.644], [0.927, 8.91, 10.595], [3.293, 8.163, 0.728], [1.421, 8.03, 2.608], [5.335, 9.797, 5.816], [1.917, 5.62, 5.888], [1.891, 0.704, 9.573], [10.831, 6.245, 4.002], [0.667, 1.585, 1.569], [2.396, 10.514, 2.543], [0.31, 2.825, 8.24], [5.123, 3.325, 0.237]], "O": [[10.649, 10.187, 2.734], [5.655, 4.422, 8.825], [6.509, 1.475, 6.953], [1.053, 5.736, 9.302], [1.701, 3.798, 0.11], [6.863, 10.625, 0.908], [7.538, 4.627, 10.646], [10.146, 4.417, 10.649], [8.976, 8.769, 0.303], [5.984, 7.351, 4.934], [8.417, 10.03, 6.46], [6.807, 10.244, 8.898], [3.595, 8.063, 5.643], [8.95, 4.452, 4.29], [3.365, 1.994, 1.433], [4.439, 8.986, 3.254], [7.34, 10.688, 3.625], [6.915, 7.86, 7.721], [8.701, 3.648, 8.617], [10.458, 5.529, 6.796], [10.24, 0.084, 10.899], [9.211, 1.045, 8.219], [8.653, 6.907, 5.339], [4.141, 10.414, 0.654], [0.14, 7.894, 6.297], [7.038, 2.643, 4.508], [2.3, 1.994, 3.834], [6.876, 2.088, 9.865], [3.923, 5.733, 10.474], [6.051, 8.13, 10.205], [6.297, 1.739, 2.218], [4.509, 5.345, 5.425], [4.917, 1.272, 4.467], [3.159, 0.332, 6.582], [5.354, 5.642, 1.509], [4.445, 9.091, 8.454], [2.109, 9.168, 7.535], [3.912, 6.29, 7.964], [4.608, 3.556, 3.272], [8.396, 6.379, 2.576], [8.898, 1.099, 1.98], [3.087, 3.886, 8.597], [0.013, 10.628, 6.771], [7.009, 4.798, 6.052], [8.935, 6.259, 8.986], [2.959, 2.807, 6.169], [9.016, 2.791, 6.248], [6.479, 5.322, 3.609], [1.381, 9.639, 4.878]], "Si": [[6.077, 8.825, 8.713], [7.426, 0.491, 2.225], [1.099, 6.311, 2.745], [2.167, 1.307, 2.313], [8.013, 3.685, 5.334], [0.726, 5.104, 10.761], [6.361, 3.647, 10.088], [3.625, 9.458, 1.911], [8.857, 4.836, 9.713], [0.924, 9.348, 6.422], [9.114, 6.059, 4.011], [0.381, 6.349, 5.65], [9.501, 10.475, 7.58], [10.342, 0.452, 1.649], [6.718, 6.339, 2.325], [4.169, 5.088, 8.987], [5.696, 2.401, 3.608], [9.583, 2.585, 7.768], [1.158, 9.554, 3.268], [1.562, 7.86, 0.859], [10.157, 9.356, 10.283], [6.073, 5.736, 5.086], [4.942, 8.58, 4.752]], "Zr": [[0.619, 1.965, 10.354], [3.724, 4.26, 1.254], [2.791, 9.763, 9.841], [2.978, 4.157, 4.504], [5.131, 1.281, 0.264], [8.841, 7.467, 7.388], [1.2, 4.591, 7.729], [6.86, 0.128, 5.572], [3.053, 1.775, 8.137]]}}, "structure_relaxed_by_dft": {"cubic_cell_side_angstrom": 10.857, "positions_angstrom": {"Al": [[7.214, 8.789, 0.585], [3.232, 1.354, 5.164], [3.45, 6.457, 6.282], [3.769, 9.52, 6.804], [4.933, 7.107, 0.501], [6.265, 0.972, 8.505]], "N": [[4.483, 0.975, 9.11], [2.356, 5.158, 2.918], [6.287, 7.79, 1.734], [0.824, 6.255, 1.002], [9.634, 9.11, 8.605], [0.924, 8.865, 10.536], [3.274, 8.115, 0.718], [1.413, 7.993, 2.601], [5.324, 9.771, 5.797], [1.901, 5.626, 5.84], [1.829, 0.686, 9.557], [10.763, 6.205, 3.969], [0.641, 1.598, 1.563], [2.377, 10.466, 2.52], [0.357, 2.809, 8.157], [5.069, 3.308, 0.198]], "O": [[10.572, 10.142, 2.755], [5.67, 4.453, 8.765], [6.48, 1.512, 6.907], [1.06, 5.716, 9.248], [1.714, 3.753, 0.109], [6.832, 10.556, 0.875], [7.521, 4.579, 10.618], [10.114, 4.347, 10.598], [8.937, 8.681, 0.333], [5.955, 7.318, 4.934], [8.393, 10.011, 6.42], [6.78, 10.191, 8.813], [3.573, 8.051, 5.598], [8.916, 4.396, 4.252], [3.355, 1.978, 1.421], [4.428, 8.956, 3.231], [7.273, 10.586, 3.592], [6.896, 7.784, 7.661], [8.68, 3.633, 8.554], [10.381, 5.522, 6.772], [10.156, 0.073, 0.009], [9.197, 1.048, 8.248], [8.587, 6.856, 5.282], [4.115, 10.351, 0.625], [0.111, 7.879, 6.264], [7.007, 2.595, 4.472], [2.26, 1.998, 3.811], [6.825, 2.067, 9.795], [3.9, 5.728, 10.412], [6.042, 8.067, 10.147], [6.232, 1.712, 2.206], [4.501, 5.3, 5.412], [4.85, 1.285, 4.468], [3.116, 0.333, 6.561], [5.337, 5.595, 1.486], [4.437, 9.026, 8.401], [2.102, 9.106, 7.521], [3.898, 6.289, 7.909], [4.584, 3.556, 3.246], [8.361, 6.292, 2.501], [8.825, 1.122, 1.984], [3.102, 3.876, 8.553], [0.03, 10.606, 6.775], [6.996, 4.742, 6.04], [8.912, 6.238, 8.985], [2.843, 2.813, 6.154], [8.996, 2.72, 6.198], [6.46, 5.297, 3.605], [1.385, 9.611, 4.868]], "Si": [[6.066, 8.759, 8.653], [7.365, 0.474, 2.201], [1.097, 6.28, 2.733], [2.142, 1.314, 2.286], [7.986, 3.632, 5.304], [0.747, 5.055, 10.699], [6.332, 3.633, 10.027], [3.6, 9.406, 1.895], [8.827, 4.799, 9.675], [0.922, 9.319, 6.406], [9.055, 6.007, 3.956], [0.359, 6.334, 5.611], [9.456, 10.427, 7.57], [10.267, 0.463, 1.671], [6.682, 6.29, 2.297], [4.17, 5.086, 8.929], [5.643, 2.387, 3.59], [9.572, 2.565, 7.718], [1.152, 9.513, 3.262], [1.549, 7.813, 0.848], [10.102, 9.279, 10.242], [6.064, 5.707, 5.089], [4.937, 8.561, 4.725]], "Zr": [[0.507, 1.92, 10.285], [3.679, 4.238, 1.234], [2.799, 9.709, 9.777], [2.96, 4.137, 4.478], [5.09, 1.274, 0.25], [8.834, 7.391, 7.348], [1.237, 4.585, 7.668], [6.844, 0.158, 5.537], [2.957, 1.774, 8.108]]}}, "run_times": ["melt and quench on the learned potential PET-MAD-S 1.6 (with VASP's single points, to correct its pressure), 6 runs (100 to 103 atoms): 3,040 to 9,705 s each on 4 vCPUs (AMD EPYC, Intel Xeon).", "r²SCAN+rVV10 relaxation in VASP, 6 runs (100 to 103 atoms): 219 to 739 s each on 16 vCPUs (AMD EPYC, Intel Xeon).", "r²SCAN response to a field in VASP, 4 runs (100 to 103 atoms): 1,398 to 2,138 s each on 16 vCPUs (AMD EPYC, Intel Xeon).", "r²SCAN+rVV10 force constants in VASP, 4 runs (100 to 103 atoms): 385 to 809 s each on 16 vCPUs (AMD EPYC, Intel Xeon).", "r²SCAN+rVV10 elastic constants in VASP, 6 runs (100 to 103 atoms): 631 to 1,169 s each on 16 vCPUs (AMD EPYC).", "HSE06 levels in VASP, 4 runs (100 to 103 atoms): 152 to 258 s each on 16 vCPUs (AMD EPYC).", "r²SCAN optical spectrum in VASP, 4 runs (100 to 103 atoms): 429 to 657 s each on 16 vCPUs (AMD EPYC, Intel Xeon)."]}